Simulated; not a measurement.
{"formula": "YZnGa", "space_group": "P6_3/mmc", "property": "optical response and colour of a metal", "method": {"name": "r²SCAN", "program": "dft", "known_error": "In our tests on 21 metals, its reflectance near 633 nm missed the measured one by 4 percentage points in the median, but by 19 to 28 in copper, TiN and AuAl₂, and in an earlier test by 38 in VN."}, "notes": ["The spectrum is that of independent particles, without local fields or spin–orbit coupling. The free electrons' damping isn't calculated, but taken as 0.1 eV. The transitions between bands are smeared by 0.1 eV, and their lifetimes, which would smooth peaks and dips, are left out.", "A reflectance is a flat surface's at normal incidence, and the colour is that of its mirror reflection in daylight. They and ε are means over polarisations. The film is free-standing and has that mean ε, and the sunlight is AM1.5G. The sphere is far smaller than the wavelength, and a value for a range is a mean over photon energy. The dip is the lowest clear local minimum from 390 to 750 nm, and its place is only rough.", "The lowest plasmon is taken as the first energy at which ε₁ rises through zero with an ε₂ under 2, or under 5 if that zero is sharp. The strongest peak of energy loss can lie far higher. Over 8 eV ε₁ often grazes zero, so the plasmon can be many eV wide, and another zero could have counted. Its energy hasn't been tested against measurement.", "The remaining notes are on the crystal's structure and ground state.", "A real form can lie above another if it is made at high pressure or temperature. DFT can also misrank two forms, as r²SCAN puts rutile above anatase, and hcp Co above bcc."], "caution": "The crystal's structure or ground state is in some doubt; see the notes after the results.", "values": {"unscreened_plasma_energy_of_free_electrons_eV": 3.89, "least_unscreened_plasma_energy_over_polarisations_eV": 2.75, "polarisation_of_plasmon_and_onset": "across c", "lowest_plasmon_eV": 13.83, "interband_onset_eV": null, "reflectance_percent": {"450 nm": 39, "550 nm": 43, "633 nm": 55, "650 nm": 57}, "permittivity_at_633_nm": {"ε1": -4.6, "ε2": 13}, "dip_in_reflectance": {"wavelength_nm": 440, "reflectance_percent": 38}, "interband_ε2": {"0.5 eV": 128, "0.75 eV": 32, "1 eV": 18, "1.25 eV": 21, "1.5 eV": 24, "2 eV": 12, "3 eV": 11, "5 eV": 10}, "plasmonic_quality_−ε1/ε2_at_633_nm": 0.37, "colour_CIELAB": {"L*": 73, "a*": 7, "b*": 7, "C*": 10}, "sunlight_absorbed_by_an_opaque_piece_percent": 44, "daylight_through_a_10_nm_film_percent": 39, "width_of_hyperbolic_range_eV": 0.07, "absorption_of_a_small_sphere_in_water_um2_per_um3": {"400 to 700 nm": 20, "700 to 1350 nm": 6.1}, "mean_interband_ε2_from_800_to_2500_nm": 35}, "structure": {"cell": {"a": 4.351, "c": 7.348}, "sites": [["Y", "2a", 0, 0, 0], ["Zn", "2c", "1/3", "2/3", 0.25], ["Ga", "2d", "1/3", "2/3", 0.75]], "relaxed_in": "r²SCAN", "starting_structure": "a calculated one from the Materials Project"}, "ground_state": {"method": "r²SCAN", "program": "dft", "energy_above_hull_meV_per_atom": 24, "magnetic_order": "none"}, "notes_on_the_results": {"notes": ["The free electrons' plasma energy is 3.89 eV (4.3 across c and 2.7 along c). The plasmon is given for light polarised across c, where the crystal conducts best. That polarisation's ε₁ first rises through zero at 1.01 eV, but with an ε₂ of 14 that is too damped to count as a plasmon. The lowest zero that is sharp, or has little loss, is the plasmon at 13.83 eV.", "Up to 8 eV, the mean ε₂ of the transitions between bands has local peaks of 132 at 0.5 eV, 24 at 1.5 eV and 15 at 4.2 eV. For light polarised across c, the ε₂ of the transitions between bands is already over 1 at 0.3 eV, the lowest energy that is looked at, so no onset is given. A clear window, in which it stays under 1 just above the plasmon, is looked for only where the plasmon lies under 5 eV.", "The absorption of a small sphere of it in water has no strong, clear peak between 0.5 and 5 eV, but rises to 55 μm² per μm³ by 5 eV. The sphere's plasmon needs ε₁ near −3.5 and a small ε₂.", "From 0.3 eV, the lowest energy that is looked at, to 0.37 eV the crystal is hyperbolic: ε₁ is negative for one polarisation and positive for another, and in both larger in size than ε₂. The loss matters least at 0.30 eV, where ε is −146 + 121i across c and 135 + 83i along c. Its upper end is set by the negative ε₁, where ε is −91 + 91i across c.", "The remaining notes are on the crystal's structure and ground state.", "The crystal lies 24 meV per atom above another structure of this formula, one built by analogy with a form of ErZnGa, in space group P6_3mc."]}, "run_times": {"this_property": ["r²SCAN single point with independent-particle optics (6 atoms, 600 k-points, 46 empty bands): 7.1 min on 4 vCPUs (AMD EPYC)."]}}